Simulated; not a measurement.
{"formula": "CrHfTiO6", "space_group": "P4_2nm", "property": "piezoelectric response", "method": {"name": "r²SCAN+U (U = 1 eV on Cr and 1.4 eV on Ti), from the Berry phases and stresses of strained cells, the Born charges and the vibrations at Γ, at 0 K", "program": "dft", "known_error": "In our tests of r²SCAN on three crystals like wurtzite, d₃₃ was 2 to 20% from the measured one, and a soft crystal's coefficients, or those whose electrons' and atoms' parts largely cancel, can be much further off; none of those tests was on a magnet."}, "notes": ["The values leave out spin–orbit coupling.", "The remaining notes are on the crystal's structure and ground state.", "r²SCAN+U can choose the wrong magnetic order, or give one to a crystal that really has none."], "values": {"largest_longitudinal_e_C_per_m2": null, "largest_longitudinal_d_pC_per_N": null, "largest_shear_d_pC_per_N": null, "size_of_hydrostatic_d_pC_per_N": null, "largest_longitudinal_g_mV_m_per_N": null, "largest_thickness_coupling_k2_percent": null, "largest_shear_thickness_coupling_k2_percent": null, "largest_clamped_film_e31f_C_per_m2": null, "largest_harvesting_figure_GPa": null, "e_C_per_m2": null, "d_pC_per_N": null}, "structure": {"cell": {"a": 4.616, "c": 9.126}, "sites": [["Cr", "2a", 0, 0, 0], ["Hf", "2a", 0, 0, 0.3308], ["Ti", "2a", 0, 0, 0.6694], ["O", "4c", 0.1859, 0.1859, 0.8353], ["O", "4c", 0.2013, 0.2013, 0.1562], ["O", "4c", 0.2083, 0.2083, 0.506]], "relaxed_in": "r²SCAN+U (U = 1 eV on Cr and 1.4 eV on Ti)", "starting_structure": "a calculated one from the Alexandria database"}, "ground_state": {"method": "r²SCAN+U", "program": "dft", "energy_above_hull_meV_per_atom": 90, "magnetic_order": "ferromagnetic"}, "notes_on_the_results": {"notes": ["No reliable coefficients were found. A vibration at Γ is imaginary, at 101i cm⁻¹, so in r²SCAN+U the crystal would distort, unless zero-point motion or heat holds it. The response to a strain is given only at a minimum. That vibration's kinetic energy is 61% O and 33% Ti. Moving the atoms along the vibration at 101i cm⁻¹ would lower the space group to Cm or Pc, or further, depending on how its components are combined.", "The remaining notes are on the crystal's structure and ground state.", "In our tests on oxides of tetravalent or pentavalent Cr, so narrow a gap in r²SCAN with a U was typically a quarter of HSE06's. So it may be several times too narrow, though the only one that we could set against measurement was too wide."]}, "run_times": {"this_property": ["r²SCAN+U finite-difference Γ-point phonons with their ground state (18 atoms, 192 k-points, spin-polarised): 36 min on 16 vCPUs (Intel Xeon).", "r²SCAN+U single point with Berry-phase polarisation, 22 runs (18 atoms, 256 k-points, spin-polarised): 21 s to 2.4 min each on 16 vCPUs (Intel Xeon), summing to 27 min.", "HSE06 single point (18 atoms, 75 k-points, spin-polarised): 4.2 min on 16 vCPUs (Intel Xeon).", "HSE06 DFPT permittivity and Born charges with their ground state (18 atoms, 75 k-points, further k-points of its own for the field's response, spin-polarised): 8.0 min on 32 vCPUs (Intel Xeon).", "Together these used 22 vCPU-hours."]}}